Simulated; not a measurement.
{"formula": "La3Ag3Ga8", "space_group": "Immm", "property": "relaxed structure and formation energy", "method": {"name": "r²SCAN", "program": "dft", "known_error": "On alloys and other crystals with few anions or none in our tests, it missed measured formation enthalpies by 0.05 eV per atom and volumes by 1.5% on average. Its competing phases and elements may have used any of our builds. Put on one zero, their energies agreed within 0.13 meV per atom in nine of ten, but about one magnetic run in fifty ended in another state."}, "notes": ["A learned potential took the relaxation's first steps, and DFT finished it. No distortion of lower symmetry was looked for, except any that an order of spins or orbitals brings, so the crystal may be unstable against one.", "The hull is built from a list of measured and predicted phases of these elements, in the same method. Most of those were relaxed by a learned potential and then loosely by DFT, which in a few left the potential's cell as it was.", "In our tests the cohesive energies of 22 transition metals missed by 0.4 eV per atom on average, and a compound carries its elements' errors in proportion.", "The states at the Fermi level are averaged over about 0.1 eV.", "A label such as La1 counts that element's sites, in the structure's order.", "The formation energy is relative to double hcp La, fcc Ag and α-Ga.", "Our list of phases has no other structure of this formula, so none was compared."], "values": {"formation_energy_eV_per_atom": -0.551, "energy_above_hull_meV_per_atom": 33, "cohesive_energy_eV_per_atom": 3.63, "band_gap_eV": 0.0, "states_at_fermi_level_per_eV_per_atom": 0.22, "unenhanced_sommerfeld_coefficient_mJ_per_K2_per_mol_of_atoms": 0.52, "density_g_per_cm3": 7.52, "volume_Å3_per_atom": 20.48, "magnetic_order": "none", "dimensions_of_bonding": 3, "is_polar": false, "nearest_neighbours_Å": {"Ga–Ga": 2.56, "Ag–Ga": 2.69, "La–Ga": 3.15}, "neighbours": {"La1": "12 Ga (4 at 3.29 and 8 at 3.35 Å) and 4 Ag at 3.64 Å", "La2": "12 Ga at 3.15 to 3.52 Å and 4 Ag (2 at 3.28 and 2 at 3.49 Å)", "Ag1": "4 Ga at 2.88 Å, 4 Ag at 2.92 Å and 4 La at 3.49 Å [cuboctahedron]", "Ag2": "6 Ga (2 at 2.69 and 4 at 2.97 Å), 2 Ag at 2.92 Å and 4 La (2 at 3.28 and 2 at 3.64 Å)", "Ga1": "3 Ga (2 at 2.62 and 1 at 2.78 Å), 3 Ag (1 at 2.88 and 2 at 2.97 Å) and 4 La (2 at 3.15, 1 at 3.29 and 1 at 3.39 Å)", "Ga2": "4 Ga (1 at 2.56, 2 at 2.62 and 1 at 2.78 Å), 1 Ag at 2.69 Å and 5 La (2 at 3.21, 2 at 3.35 and 1 at 3.52 Å)"}, "lowest_mixture_of_other_formulas": [{"formula": "LaAgGa3", "space_group": "I-4m2", "share_of_atoms": 0.714, "formation_energy_eV_per_atom": -0.572, "structure_is_by_analogy": true}, {"formula": "LaGa2", "space_group": "P6/mmm", "share_of_atoms": 0.214, "formation_energy_eV_per_atom": -0.819, "structure_is_from": "the Materials Project"}, {"formula": "Ag", "share_of_atoms": 0.071}], "energy_above_that_mixture_meV_per_atom": 33}, "structure": {"cell": {"a": 4.454, "b": 9.522, "c": 13.519}, "sites": [["La", "2a", 0, 0, 0], ["La", "4i", 0, 0, 0.3016], ["Ag", "2d", 0.5, 0, 0.5], ["Ag", "4h", 0, 0.1977, 0.5], ["Ga", "8l", 0, 0.278, 0.1447], ["Ga", "8l", 0, 0.3658, 0.3405]], "relaxed_in": "r²SCAN", "before_relaxation": {"source": "a calculated one from the Alexandria database", "space_group": "Immm", "cell": {"a": 4.487, "b": 9.593, "c": 13.566}, "sites": [["La", "2a", 0, 0, 0], ["La", "4i", 0, 0, 0.3007], ["Ag", "2d", 0.5, 0, 0.5], ["Ag", "4h", 0, 0.1976, 0.5], ["Ga", "8l", 0, 0.2798, 0.1444], ["Ga", "8l", 0, 0.3662, 0.3407]]}}, "notes_on_the_results": {"notes": ["The relaxed crystal is itself among the listed phases, one built by analogy with a form of Tm₃Ag₃Ga₈.", "No lower state came from starting with parallel spins.", "It has no gap, as the valence and conduction bands overlap, by at least 0.58 eV."]}, "run_times": {"relaxation_and_ground_state": ["The learned potential PET-MAD, first guess at the structure, which DFT may not use (14 atoms): 18 s on 4 vCPUs (AMD EPYC).", "r²SCAN single point, 2 runs (14 atoms): 15 s (135 k-points, light settings) and 21 s (45 k-points, spin-polarised) on 4 vCPUs (AMD EPYC).", "r²SCAN single point, 3 runs (14 atoms): from 9 s (135 k-points, spin-polarised, light settings) to 13 s (324 k-points) on 16 vCPUs (AMD EPYC), summing to 33 s.", "r²SCAN relaxation, 2 runs (14 atoms): 15 s (135 k-points, 5 steps) and 19 s (324 k-points, 4 steps) on 16 vCPUs (AMD EPYC).", "r²SCAN single point with band energies, 3 runs (14 atoms, 144 k-points): from 11 s (bands at 38 k-points) to 33 s (bands at 477 k-points) on 16 vCPUs (AMD EPYC), summing to 62 s.", "r²SCAN single point with band energies (14 atoms, 144 k-points, bands at 19 k-points): 24 s on 4 vCPUs (AMD EPYC).", "Together these used 40 vCPU-minutes."]}}